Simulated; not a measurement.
{"property": "capture of carriers at a defect's level", "host": "crystalline InGaZnO₄, with Ga and Zn ordered in rows", "formula": "InGaZnO4", "space_group": "P2/m", "defect": "N on a site of O next to an interstitial F", "symbol": "N_O–F_i", "level": "(0/-1)", "lies_on": "site 3 of O's 4 kinds (2 Ga and 2 Zn at a mean 2.03 Å in the crystal)", "method": "Every value is calculated by DFT, and not measured, in our plane-wave PAW DFT code. Each is under its method's name: the screened hybrid HSE06; DD-r²SCAN, which is r²SCAN with a share of 1/ε∞ = 0.247 of unscreened exact exchange; the middle-range hybrid HISS; or plain r²SCAN, whose gap is too narrow. The cell has 168 sites, on r²SCAN's lattice, with one mean-value k-point and smooth cutoffs centred on 510 eV (HSE06 and HISS) and 570 eV (DD-r²SCAN and r²SCAN). Each charge's start came from a search of many sites, shapes and spins in r²SCAN and HSE06, on an earlier build. HSE06 relaxed those starts. To find two states that a downhill path joins, one charge's structure is then given the other charge and relaxed. Each method relaxed both states at those spins, and followed each along the line through the minima, with closed shells kept unpolarised. Lower electronic states were searched for at both minima's structures, and not at the other points. The points take a looser SCF tolerance than the default, which moved a test's energy by under 0.2 meV. Where the carrier leaves its orbital on the defect, the difference of the two curves is extended as a straight line. Levels have Kumagai and Oba's correction (Phys. Rev. B 89, 195205), and count from that method's own band edges. The ions beyond the cell are added, as a second vibration that a point charge displaces, to the relaxation energies, Huang–Rhys factors, light, barriers and cross-sections. Cross-sections follow Alkauskas, Yan and Van de Walle (Phys. Rev. B 90, 075202), on each method's anharmonic curves. All take HSE06's electron–phonon coupling with the bands within 26 meV of the edge, uncorrected for the cell's charge, and a point charge's Sommerfeld factor at HSE06's harmonic mean mass. That analysis is by our own code. There is no spin–orbit coupling, dispersion term, vibrational entropy or narrowing of the gap by vibrations.", "lab_check": {"result": "This kind missed most of the marks that were set before it was compared with measurements. Only its levels passed. The figures are HSE06's, mostly for Si, Ge and GaN, and no gate oxide or silicon nitride was checked.", "levels": "Passed in HSE06 and DD-r²SCAN, and missed in the other two. 55 of 57 were found, and missed by 0.13 eV on average (10% of the gap), and by up to 0.67. DD-r²SCAN's missed by 0.13, HISS's by 0.18 and r²SCAN's by 0.28. Differences within a host missed by 0.14 eV, which is 90% of their mean size, though those over 0.2 eV had the right sign in 93% of pairs. The only three in oxides (Ga₂O₃ and ZnO) were all about 0.4 eV too shallow (34 to 71% of their depth). HSE06's gaps of GaN and AlN are 8% too narrow, and the other hybrids' 5 to 16% too wide. Oxides' gaps may be further off.", "relaxation_energies": "Missed. 20 were too large by 0.17 eV on average (53% of the measured mean), as an offset and not a factor, and the other hybrids' were larger still. In GaN about 0.07 eV of that comes from how the measured ones are defined. Changes within a host were good to 28%, and those over 0.1 eV had the right sign in 96% of pairs. Ten phonon energies were 37% too low, largely as they leave out the ions beyond the cell.", "light": "Missed. All 16 energies were too low, by 0.45 eV on average (17%; DD-r²SCAN's missed by 12% and HISS's by 11%) and by up to 1.3 in ZnO, though changes over 0.2 eV within a host all had the right sign. Ten widths in GaN were within 11% on average, but their order was unreliable.", "cross_sections": "Missed badly. 30 of 44 got a value. The 16 that release under three times their relaxation energy were off by a median factor of 10, and by up to 10⁵. The other 14 were off by a median factor of about 6,000, and by up to 10¹⁰ or more, nearly all too low, as were all 7 at attractive centres.", "barriers": "Missed. The cross-sections' own had a value for only 11, which missed by 0.02 eV on average, or as much as their size. Of the 16 classical barriers on the curves, 8 were under 0.1 eV, and the rest were 0.12 to 2.3 eV. So a high barrier or a small cross-section here doesn't show that the real capture is slow."}, "known_error": "A random sample, of 69 levels of 25 defects, was repeated in HSE06 in a cell about twice as large, at one k-point. In gaps over 2 eV the levels moved by 0.3% of the gap on average, the relaxation energies by 1.5% of their mean and the barriers by 5% of theirs. In narrower gaps those were 1.3%, 7% and 27%, the last mostly in a few cases. Cross-sections typically moved under twofold, but at worst by over 10⁵ (in Ge). By the later, fuller set of those repeats, about one in nine distances between the minima, and one in seven Huang–Rhys factors, moved by 10% or more. Searching 26 crossings in all coordinates changed their barriers by about 20% of their mean, and lowered 5 by over 0.1 eV. In a small cell, VASP's HSE06 repeated 172 sums of the two relaxation energies to 0.3% of their mean in the wider gaps, and to 0.5% in the narrower. In one more it ended in another electronic state, and was 55% higher. A barrier that rests on an extended curve is rough. Searching 61 defects again, with three times the random moves, found a lower state at 7 of their 183 stable charges (4%).", "definitions": "Q is the mass-weighted distance along the straight line from the higher charge's minimum (x = 0) to the lower's (x = 1). A charge's relaxation energy is its energy at the other's structure above its own minimum. Its phonon energy is from the cell's curvature along Q about that minimum, and its Huang–Rhys factor counts the phonons in its relaxation. A barrier on the curves is the least classical energy at which the two states meet, with the carrier at its band's edge. Tunnelling or a crossing off the line can make a real activation energy far lower, and a repulsive centre's field adds to it. Marcus's is (released − λ)²/4λ, for the mean relaxation energy λ, where the two are within twofold. A capture is inverted if it releases more than the final charge's relaxation energy. Light's energies are vertical ones, between the level and that band's edge. They're given where they lie in the gap and both charges keep the carrier on the defect, and don't show that it glows. A width is at half height, for a Gaussian. It takes one vibration along the line for all those in the cell, and so is narrower than they would give wherever soft and stiff ones both take part. A cross-section is for direct capture by many phonons alone, into one final structure, and is the coefficient over √(3kT/m), with the density-of-states mass. It leaves out capture through excited or hydrogen-like states, other vibrations, Auger capture and light, so a real one can be far larger. The carrier is taken to be in its band, though many oxides trap holes by themselves. A host's atom between the sites, with an empty site beside it, has sometimes just swung aside by about 1 Å, with its bonds whole. A small v is a vacancy.", "notes_with_values_in_HSE06_unless_they_name_another_method": ["Some of these results are doubtful; see the notes after them."], "band_gap_eV": {"HSE06": 3.02, "DD-r²SCAN": 4.08, "HISS": 4.04, "r²SCAN": 1.79}, "level_above_valence_band_eV": {"HSE06": 0.25, "DD-r²SCAN": 1.4, "HISS": 1.54, "r²SCAN": 0.23}, "distance_between_the_minima_u½Å": {"HSE06": 2.03, "DD-r²SCAN": 8.64, "HISS": 8.84, "r²SCAN": 1.57}, "longest_move_of_an_atom_Å": {"HSE06": 0.13, "DD-r²SCAN": 1.02, "HISS": 1.04, "r²SCAN": 0.15}, "part_of_each_relaxation_energy_from_ions_beyond_the_cell_eV": 0.26, "states": [{"charge": 0, "net_spin_μB": 0, "structure_in_HSE06": "One N lies on a 4-fold site of O, with 2 Ga at 1.97 to 1.98 Å, 2 Zn at 2.07 to 2.35 Å and 1 O at 2.53 Å. One F lies between the sites, with 1 Ga at 1.95 Å, 2 Zn at 1.99 to 2.00 Å and 6 O at 2.34 to 2.45 Å. Those two atoms are 3.50 Å apart.", "relaxation_is_a_rough_one_from_an_extended_curve_in": "r²SCAN", "relaxation_energy_eV": {"HSE06": 0.58, "DD-r²SCAN": 1.52, "HISS": 1.86, "r²SCAN": 0.39}, "phonon_energy_meV": {"HSE06": 25, "DD-r²SCAN": 34, "HISS": 37, "r²SCAN": 21}, "Huang_Rhys_factor": {"HSE06": 16.0, "DD-r²SCAN": 41.0, "HISS": 47.0, "r²SCAN": 10.0}}, {"charge": -1, "net_spin_μB": 1, "structure_in_HSE06": "One N lies on a 4-fold site of O, with 2 Ga at 1.91 to 1.93 Å and 2 Zn at 1.99 to 2.48 Å. One F lies between the sites, with 1 Ga at 1.96 Å, 2 Zn at 2.01 Å and 6 O at 2.35 to 2.44 Å. Those two atoms are 3.67 Å apart.", "relaxation_is_a_rough_one_from_an_extended_curve_in": "DD-r²SCAN and HISS", "relaxation_energy_eV": {"HSE06": 0.72, "DD-r²SCAN": 5.22, "HISS": 5.57, "r²SCAN": 0.47}, "phonon_energy_meV": {"HSE06": 31, "DD-r²SCAN": 31, "HISS": 31, "r²SCAN": 26}, "Huang_Rhys_factor": {"HSE06": 19.0, "DD-r²SCAN": 160.0, "HISS": 170.0, "r²SCAN": 11.0}}], "electron_capture": {"reaction": "N_O–F_i(0) + e⁻ → N_O–F_i(-1)", "centre": "neutral", "energy_released_eV": {"HSE06": 2.77, "DD-r²SCAN": 2.68, "HISS": 2.5, "r²SCAN": 1.56}, "Marcus's_barrier_eV": {"HSE06": 1.74, "r²SCAN": 0.74}, "emitted_light_eV": {"HSE06": 2.05, "r²SCAN": 1.09}, "its_width_at_0_K_eV": {"HSE06": 0.44, "r²SCAN": 0.37}, "doubts_on_the_cross_section": "In HSE06 the capture releases over three times its relaxation energy, where one vibration gives far too little, and other routes usually take over. The coupling along the line is very weak, as it is where symmetry forbids it, so other vibrations, or a band just past the edge, may carry the capture.", "direct_multiphonon_cross_section_at_300_K_cm²": {"HSE06": "under 1e-24", "r²SCAN": 5.2e-24}, "in_HSE06": {"coupling_eV_per_u½Å": 0.0005, "coupling_taken_at": "N_O–F_i(0)", "Sommerfeld_factor_at_300_K": 1.0}}, "hole_capture": {"reaction": "N_O–F_i(-1) + h⁺ → N_O–F_i(0)", "centre": "attractive", "energy_released_eV": {"HSE06": 0.25, "DD-r²SCAN": 1.4, "HISS": 1.54, "r²SCAN": 0.23}, "barrier_rests_on_an_extended_curve_in": "r²SCAN", "barrier_on_the_curves_eV": {"HSE06": 0.05, "DD-r²SCAN": 0.01, "HISS": 0.07, "r²SCAN": 0.02}, "Marcus's_barrier_eV": {"HSE06": 0.06, "r²SCAN": 0.02}, "absorbed_light_that_frees_the_carrier_eV": {"HSE06": 0.97, "r²SCAN": 0.7}, "doubts_on_the_cross_section": "A value over 2.1e-14 cm² passes what s-wave scattering allows at 300 K, so it only shows that the capture is very fast.", "direct_multiphonon_cross_section_at_300_K_cm²": {"HSE06": 3.5e-14, "r²SCAN": 9.9e-14}, "in_HSE06": {"coupling_eV_per_u½Å": 0.028, "coupling_taken_at": "N_O–F_i(0)", "Sommerfeld_factor_at_300_K": 18.0, "coefficient_at_300_K_cm³_per_s": 2.8e-07, "cross_section_cm²": {"150 K": 4.6e-14, "450 K": 3e-14}, "its_activation_energy_near_300_K_eV": -0.01}}, "agreement_between_methods": {"the_level_lies": {"in the gap's lower half": "HSE06, DD-r²SCAN, HISS and r²SCAN"}, "the_lower_barrier_on_the_curves_is": {"the hole's": "HSE06, DD-r²SCAN, HISS and r²SCAN"}, "the_electron's_capture_is": {"inverted": "HSE06 and r²SCAN", "not inverted": "DD-r²SCAN and HISS"}, "the_hole's_capture_is": {"not inverted": "HSE06, DD-r²SCAN, HISS and r²SCAN"}, "range_of_λ_among_the_hybrids_as_percent_of_its_mean": 119}, "atoms_in_HSE06": {"orbital_that_takes_the_carrier": "By Löwdin's projections at x = 0.5 and one k-point, which can make like atoms differ, it has 58% on N1 (mostly p), 7% on O3 (mostly p) and 5% on O7 (mostly p), and 3% on the half of the atoms that is furthest from the defect.", "bonds_and_near_distances_that_change_most_Å_from_0_to_-1": ["O3–Zn1 2.221 → 2.083", "Zn2–N1 2.347 → 2.480", "Zn3–N1 2.066 → 1.992", "Ga3–N1 1.976 → 1.910", "Zn3–O2 2.150 → 2.211", "O7–In1 2.207 → 2.149"], "columns": "atom | place at x = 0, in Å from the defect's middle | move to x = 1, in Å | moments at x = 0 and 1, in μB | Bader charges likewise", "nearest_atoms": ["N1 | -0.88 0.44 -1.45 | 0.01 0.04 -0.11 | 0.00 0.74 | -0.98 -1.21", "F1 | 0.88 -0.44 1.45 | 0.01 0.00 0.09 | 0.00 0.00 | -0.80 -0.81", "Ga1 | 2.48 0.48 0.82 | -0.02 0.01 0.01 | 0.00 0.00 | 2.04 2.04", "Ga2 | -0.87 -1.52 -1.71 | 0.00 0.07 0.05 | 0.00 0.02 | 1.96 1.94", "Ga3 | -2.55 1.48 -1.68 | 0.04 -0.02 -0.02 | 0.00 0.02 | 1.94 1.93", "Zn1 | 0.91 -2.33 0.83 | -0.05 0.01 0.02 | 0.00 0.00 | 1.40 1.40", "Zn2 | -0.75 0.58 0.89 | -0.02 -0.06 0.03 | 0.00 0.04 | 1.40 1.39", "Zn3 | 0.86 1.53 -1.66 | -0.03 -0.02 -0.03 | 0.00 0.02 | 1.35 1.32", "O1 | 2.75 -1.43 0.47 | -0.03 0.01 0.00 | 0.00 0.00 | -1.34 -1.34", "O2 | 0.93 1.70 0.48 | 0.01 -0.02 0.03 | 0.00 0.01 | -1.31 -1.34", "O3 | -1.02 -1.36 0.32 | 0.05 -0.10 0.07 | 0.00 0.03 | -1.24 -1.33", "O4 | 2.62 0.59 2.77 | 0.02 0.01 0.01 | 0.00 0.00 | -1.31 -1.31", "O5 | 0.89 -2.43 2.87 | 0.00 -0.01 0.02 | 0.00 0.00 | -1.29 -1.29", "O6 | -0.84 0.60 2.86 | -0.01 -0.01 0.05 | 0.00 0.00 | -1.28 -1.29", "O7 | 0.76 1.42 -3.64 | 0.05 0.03 -0.08 | 0.00 0.02 | -1.26 -1.30", "In1 | 0.84 3.37 -4.67 | 0.01 -0.01 -0.04 | 0.00 0.00 | 1.98 1.97"]}, "curves_in_HSE06": {"columns": "x | Q in u½Å | the cell's energy in eV above its own minimum, of N_O–F_i(0) | of N_O–F_i(-1). Brackets mark a point that the curve leaves out, as one charge's electrons are changing their state there or before it, and a dash one that wasn't obtained.", "points": ["-2.91 | -5.91 | 2.608 | (6.181)", "-2.12 | -4.31 | 1.396 | 4.352", "-1.38 | -2.80 | 0.596 | 2.548", "-0.66 | -1.35 | 0.139 | 1.259", "0.00 | 0.00 | 0.000 | 0.459", "0.25 | 0.51 | 0.020 | 0.260", "0.50 | 1.02 | 0.079 | 0.116", "0.75 | 1.52 | 0.178 | 0.029", "1.00 | 2.03 | 0.315 | 0.000", "1.55 | 3.15 | 0.748 | 0.143", "2.12 | 4.31 | (1.381) | 0.606", "2.69 | 5.47 | (2.205) | 1.408", "3.28 | 6.67 | – | 2.611"]}, "host_crystal": {"primitive_cell_Å": ["6.6346 0.0248 0.0275", "-1.6479 2.8543 0.0000", "1.6985 0.9806 8.6074"], "supercell_matrix": [[-2, -3, 1], [0, 3, -1], [-1, -3, -1]], "nearest_image_Å": 13.2, "means_over_directions_in_r²SCAN": {"optical_permittivity": 4.05, "static_permittivity": 11.9, "mean_longitudinal_optical_phonon_meV": 70}, "masses_of_one_band_and_valley_in_HSE06": {"electron": {"density_of_states": 0.25, "harmonic_mean": 0.25}, "hole": {"density_of_states": 2.1, "harmonic_mean": 1.7}}}, "notes_on_the_results": {"notes_with_values_in_HSE06_unless_they_name_another_method": ["This N_O–F_i(0) lies 2.04 eV above the lowest that was found at that charge, which lies on site 1 of O's 4 kinds (2 Ga and 2 Zn at a mean 1.99 Å in the crystal). The level between the two charges' lowest states, which needs a change of site, is at 2.29 eV from the valence band's edge.", "The search for starts, in HSE06 or r²SCAN, met a state a little under its own lowest N_O–F_i(0), at this charge or another, in which the host had rearranged further or another defect had formed. That state wasn't taken as a start.", "At its own structure N_O–F_i(0) has a lower electronic state than the one whose values are given: by 0.34 eV in HSE06 (net spin 2 μB).", "At the other charge's structure N_O–F_i(0) has a lower electronic state than the one whose values are given: by 0.47 eV in HSE06 (net spin 2 μB), 0.67 eV in DD-r²SCAN (net spin 2 μB) and 0.63 eV in HISS (net spin 2 μB).", "In the search for starts this pair at -1 lay above its separated parts at every Fermi level, so there it isn't bound, and would last only while they can't move.", "In DD-r²SCAN and HISS an atom ended over 0.25 Å from its start, so the values are for another structure than HSE06's.", "In DD-r²SCAN and HISS an atom moves by over 0.6 Å, so one straight vibration describes the change only roughly."]}, "run_times": ["HSE06 relaxation and search for lower electronic states in our DFT code, 4 runs (169 atoms): 25 to 71 s each on one H100.", "HSE06 in our DFT code: both charges' relaxations, the points of both curves, and the searches for lower electronic states (169 atoms): 382 s on one H100.", "HSE06 relaxation of the perfect supercell, and band edges in the primitive cell, in our DFT code (168 atoms): 20 s on one H200.", "HSE06 electron–phonon couplings with the band edges in our DFT code (169 atoms): 76 s on one H100.", "DD-r²SCAN in our DFT code: both charges' relaxations, the points of both curves, and the searches for lower electronic states (169 atoms): 437 s on one H100.", "DD-r²SCAN relaxation of the perfect supercell, and band edges in the primitive cell, in our DFT code (168 atoms): 20 s on one H200.", "HISS in our DFT code: both charges' relaxations, the points of both curves, and the searches for lower electronic states (169 atoms): 454 s on one H100.", "HISS relaxation of the perfect supercell, and band edges in the primitive cell, in our DFT code (168 atoms): 41 s on one H200.", "r²SCAN in our DFT code: both charges' relaxations, the points of both curves, and the searches for lower electronic states (169 atoms): 2,468 s on 32 vCPUs (AMD EPYC 9755).", "r²SCAN relaxation of the perfect supercell, and band edges in the primitive cell, in our DFT code (168 atoms): 36 s on 32 vCPUs (AMD EPYC)."]}